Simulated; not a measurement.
{"title": "Selective deposition: MoO₂Cl₂ [dichlorodioxomolybdenum] on a layer of the inhibitor butanal on bare cubic TaN(100), distorted", "layer": {"each_molecule_binds_by": "butanal → butanal*", "molecules_in_the_full_cell": 6, "molecules_per_nm2": 3.9, "note": "The layer is taken as given here, whether or not it would form and last at a process's temperature."}, "notation": "A star marks what is bound to the surface, and an inhibitor's group is written as its formula in square brackets.", "series": [{"series": "Selective deposition: MoO₂Cl₂ [dichlorodioxomolybdenum] on a layer of butanal on each surface", "what_changes": "the surface"}, {"series": "Selective deposition: each precursor on a layer of butanal on bare cubic TaN(100), distorted", "what_changes": "the precursor"}, {"series": "Selective deposition: MoO₂Cl₂ [dichlorodioxomolybdenum] on a layer of each inhibitor on bare cubic TaN(100), distorted", "what_changes": "the inhibitor"}], "method": {"slab": "The slab was cut from the bulk crystal, with 3 atomic layers. The lowest is held at the bulk's places. The best arrangements from annealing with the learned potential PET-MAD-S were at most 0.01 eV lower in DFT. Learned potentials proposed the layer's packing. For this record DFT relaxed all but the 32 held atoms of the slab's 174 (Ta₄₈C₂₄H₄₈N₄₈O₆), in a periodic cell of 12.41 by 12.41 Å at 90° (1.54 nm²) that is 25 Å high. Those atoms and that height are the full layer's.", "dft": "Plane-wave PAW DFT, with a cutoff of 540 eV (around which the plane waves fade out), a 3×3 mesh of k-points centred on Γ, Gaussian smearing of 0.2 eV and a dipole correction. Each gas is one molecule in a box, at the same cutoff. Structures were converged on r²SCAN+rVV10's own forces, to 0.05 eV/Å, or at worst 0.1, unless a doubt says otherwise, by our optimiser, in which a learned potential only chooses the next point. Each energy is then a single point with a search for lower electronic states, magnetic ones included. The values in optB88-vdW and rev-vdW-DF2 are such single points on r²SCAN+rVV10's structures, and not those methods' own minima or saddles.", "search": "The structures were proposed by the potential PET-MAD (PET-MAD-S 1.6, learned from r²SCAN without spin), with D3(BJ) added. It would flatten this face, so its forces on the face's atoms were shifted to vanish at the clean slab's structure in DFT. For binding, the whole precursor was dropped on the layer from up to 32 starts, and the lowest were briefly annealed with the layer. A reaction's own start counts as bound too, unless the potential's way in to it has a hump that would hinder it. A lower start behind such a hump is noted, or listed as a reaction if it binds by over 1.8 eV. Each search's energies count from the lowest, in DFT, of a few forms of the layer alone, among them any lower one that it had itself made. These reactions were searched, unless a note says otherwise: the sort that is fastest on the clean face and up to two others, at the roomiest places that the layer leaves, and the likeliest of a few sorts of attack on the inhibitor. For each, the precursor was lowered into the layer from up to 32 starts, held with its bonds half made, and annealed. The lowest structures were climbed to saddles, or scanned along those bonds. Where the top was low, the precursor was also drawn back out by stages, to look for a higher point on its way in. DFT then converged the best path's top and its products, but didn't follow the path between them. A saddle has a negative curvature in DFT along the reacting bonds, and may have soft unstable motions besides. Where none was reached, the top is a structure that springs held, without the springs' energy, which can lie above or below the true saddle. Where the way in has a top too, the values are for the one whose free energy at 500 K is estimated to be higher, and each rate takes whichever is higher by its own method and temperature. A second learned potential also annealed some of the best structures, and its structure is used where DFT found that clearly lower. A lower pose or path, or another reaction altogether, may exist.", "warnings": "The optimiser's points go through the program's interface for dynamics, which can warn of a trajectory's energy whenever the search jumps to an unrelated structure. A real change of electronic state at a given structure shows against its single point, and is then listed as a doubt.", "states": "All of these are r²SCAN+rVV10's, unless a key names another method. An atom's number is its place in the cell, and a bonded neighbour is any atom within about 1.3 times the sum of the covalent radii, which at a saddle can be a mere contact. Energies count from the surface before the step, with any arriving gas far away. Atoms' moments are Hirshfeld's. The dipole is the whole cell's, and is positive where its positive end is on top. The room above a site is the mean distance to the inhibitors' nearest heavy atom from points 1.5, 3 and 4.5 Å above it, each counted up to 6 Å. Positions are those of the precursor and the atoms that hold it, with the vacuum along +z.", "rates": "Rates are by transition-state theory, from each named method's energies on r²SCAN+rVV10's structures, with a value for each temperature. The spread is the range of the methods' logarithms. rev-vdW-DF2 and optB88-vdW are close kin, so their agreement shows little. Gases are ideal, with their translation, rigid rotation, symmetry number and spin. Vibrations from the clean face are r²SCAN+rVV10's harmonic ones for the same sort of state without the inhibitor, so they leave out any entropy that crowding takes. Estimated vibrations come from a rule of ours, which turns a gas's rigid motions into soft vibrations and is fitted to calculated ones, so their prefactors are only typical ones. On 919 calculated states, most of them outside that fit, it misses the free energy's thermal part by 12% on average (about 13-fold in a rate at 280 °C), and by far more with bulky ligands, so it's shifted to match a like calculated state where there is one. Every site is taken to cover 0.2 nm², to match the calculated one, to ignore its neighbours and to trap each molecule that strikes it while it's empty. Desorption follows from that by detailed balance. “At once” marks a constant over kT/h, about 10¹³ s⁻¹, where this theory fails and no spread is given. A reaction's rate is how fast an unreacted site is converted for good, if that were its only reaction. A product can fall back until its by-product leaves, or until a further step uses it up, which is assumed to take a second. Only the time that a site spends unreacted is counted, unless a reaction's note says otherwise, so a rate can exceed that step's. The rate includes the wait for a molecule, so it can't exceed the collisions, and methods that all reach that limit may still differ on the barrier. Tunnelling, other conformers and a weakly bound molecule's free gliding are left out, so the spread isn't the whole error. These are single steps on an ideal face, and not rates of growth."}, "known_errors": ["This method's transition states missed our check against measurements: r²SCAN+rVV10 put 18 of 19, mostly of small molecules on silicon and metals, lower against the gas than experiments do, and was off by 0.38 eV on average (76% of their mean size, or 3.7 decades in a rate at 250 °C), and rev-vdW-DF2 by 0.30 eV (59%). A second check judged r²SCAN+rVV10's mean errors by pass marks that we fixed beforehand. Its measurements are mostly of small molecules, and its desorptions mostly of weakly bound ones, near 200 K. The 55 free-energy barriers to desorption from metals were 22% off, mostly too high, which passes, but is no better than guessing one value for all (rev-vdW-DF2 was 30% off, mostly too low, and misses). Without Au and Ag r²SCAN+rVV10's error is 32%, which would miss. The 31 on bare oxides and graphite were 18% off, which passes (rev-vdW-DF2 was 29% off, and misses). The 20 prefactors of desorption were 1.5 decades off, mostly too high, which only just passes, but is no better than guessing one value for all. The 16 free-energy barriers to a first reaction on metals were 26% off, mostly too low, which misses (rev-vdW-DF2 was 26% off, mostly too low, and misses). The 14 free-energy barriers to a layer's decomposition on metals were 51% off, mostly too high, which misses, and is no better than guessing one value for all (rev-vdW-DF2 was 50% off, and misses). The worst was four times too high, in a perfect layer that left its fragments no free site, and 3 more layers gave no value. The 10 chances that a precursor reacts at a collision were 4.2 decades off, too high in 8, which misses, and is no better than guessing one value for all (rev-vdW-DF2 was 4.0 decades off, too high in 8, and misses). About half of those references are our estimates from the dose that saturates a face, whereas the calculation is for its best site. The 12 chances that H₂ or CH₄ reacts at a collision with a metal were 1.6 decades off, too high in 12, which passes (rev-vdW-DF2 was 1.0 decades off, too high in 10, and passes). The 43 full layers' densities were 27% off, which misses. On metals the outcome was right for 42 of 43 molecules that react on heating, and 18 of 27 that leave whole, which misses. Another 5 of its slowest cases hadn't ended. No rate was checked for a precursor of Mo, Ru or Hf, on a native oxide, or for any precursor on a layer.", "The layer is one packing in a small periodic cell, on an ideal slab, and a missing molecule repeats in every cell. A real layer has a range of gaps, and boundaries and dirt, and can spread aside to make room. A co-reactant can also change it, as by hydrolysing a silane's remaining ligands. So these numbers don't say whether a real film grows. No barrier in a layer has been checked against a measurement.", "Forty cases on layers were searched again, from another seed and with twice the effort. In r²SCAN+rVV10, 76 bound states moved by 0.06 eV on average (5% of the binding), and three were lower by 0.2 to 0.9 eV. 126 reactions' tops moved by 0.15 eV (13% of their mean distance from the gas's level): 12 were lower by 0.2 to 1.3 eV, and 14 higher by 0.2 to 1.0. So the fastest rate at 250 °C moved over a hundredfold on 17 of 75 faces. Both searches share their potentials and their rules for sites, and can miss the same path.", "Outside the rates, energies are electronic ones, extrapolated to no smearing, with no zero-point, thermal or entropy terms and no spin–orbit coupling. They hold for this slab and coverage, and the slab's size wasn't varied for this case.", "These are calculated steps on ideal slabs, and no forecast of whether or where a film grows, even where the methods agree. A rule that we built on such steps called 22 of 50 published cases of selective deposition rightly (44%), where always saying “no selectivity” gets 25.", "The TaN(100) slab isn't in its lowest form. The values here count from the slab as it was prepared, unless they say otherwise. We didn't test whether a state has taken a lower form.", "Our TaN(100) has only three planes, which may be too few. "], "doubts": ["Real cubic TaN has vacancies. This perfect, thin slab distorts, which lifts one top N in four and lowers the energy by about 0.17 eV for each top Ta. That pattern is this cell's, not a measured one, and an adsorbate can change it."], "on_the_layer_with_one_molecule_missing": {"doubts": ["Some of these results are doubtful; see the notes after them."], "the_layer_alone": {"room_above_the_roomiest_site_Å": 3.2, "moments_muB": {"cell": 0.28}, "work_function_eV": 3.55, "dipole_e_Å": 0.05}, "binding": {"value": {"quantity": "adsorption energy of the whole precursor, which is negative where it binds", "eV": {"r²SCAN+rVV10": -4.8, "optB88-vdW": -4.37, "rev-vdW-DF2": -4.1}, "agreement": "The slab's 3 methods with dispersion agree on the sign, and span 0.70 eV, or 15% of r²SCAN+rVV10's value."}, "held_by": "bonding of its O to the face's Ta, bonding of its Cl to the face's Ta, bonding of its Mo to the face's N and bonding of its Mo to an inhibitor's O", "shortest_distances_Å": {"its Cl to the face's Ta": 2.51, "its O to the face's Ta": 1.86}, "height_of_its_Mo_above_the_undisturbed_layer's_highest_heavy_atom_Å": -2.3, "bader_charge_of_the_bound_molecule_e": -1.64, "notes": ["In optB88-vdW the atoms' moments differ much from r²SCAN+rVV10's in the bound precursor and the layer alone.", "In rev-vdW-DF2 the atoms' moments differ much from r²SCAN+rVV10's in the bound precursor and the layer alone."]}, "reactions": [{"sort": "scission of its Mo–Cl bond", "equation": "MoO₂Cl₂ → MoO₂Cl* + Cl*", "outcome": "Its products didn't keep their bonds as DFT relaxed them."}, {"sort": "the reaction of a pose as DFT relaxed it", "equation": "MoO₂Cl₂ → its products* (Mo–Cl parted)", "outcome": "A pose that the learned potential had reached from the gas, with springs keeping the precursor whole, reacted as DFT relaxed it. No barrier before that pose was searched for.", "values": [{"quantity": "reaction energy with all the products on the surface, from the layer and the gas apart", "eV": {"r²SCAN+rVV10": -4.18, "optB88-vdW": -3.91, "rev-vdW-DF2": -3.66}, "agreement": "The slab's 3 methods with dispersion agree on the sign, and span 0.52 eV, or 12% of r²SCAN+rVV10's value."}], "notes": ["In optB88-vdW the atoms' moments differ much from r²SCAN+rVV10's in the products on the surface and the layer alone.", "In rev-vdW-DF2 the atoms' moments differ much from r²SCAN+rVV10's in the products on the surface and the layer alone."], "states": [{"state": "the products on the surface", "energy_eV": -4.18, "height_of_its_Mo_above_the_undisturbed_layer's_highest_heavy_atom_Å": -2.3, "bonded_neighbours_Å": {"Mo162": "O163 1.91, O164 1.95, O114 2.02, N92 2.24, Cl166 2.34"}, "bader_charges_e": {"Mo162": 1.83}, "moments_muB": {"cell": -0.03, "Mo162": 0.01}, "work_function_eV": 4.53, "dipole_e_Å": -0.89}], "positions_Å": {"the products on the surface": "Ta73 -1.33 4.69 10.54; Ta78 1.49 7.76 10.31; Ta80 1.49 1.52 10.43; N92 -0.13 2.96 10.40; O114 2.26 4.73 12.22; Mo162 0.63 3.55 12.43; O163 1.27 1.75 12.33; O164 -1.08 4.48 12.42; Cl165 1.52 7.65 12.69; Cl166 1.04 3.78 14.71"}}], "not_searched": ["No further reaction was searched, since in the learned potential the precursor reacts freely with the face itself."], "note_on_the_rates": "The bound precursor hardly leaves at these temperatures, so its metal is taken up however slowly it then reacts.", "rates": {"celsius": [250, 400, 550], "gas_pressure_Pa": 10, "log10_collisions_with_a_site_per_second": [4.2, 4.2, 4.1], "the_whole_molecule": {"vibrations": "estimated", "entropy_of_adsorption_J_per_mol_K_at_400_C_and_1_bar": -227, "desorption": {"log10_prefactor_per_second_at_400_C": 19.8, "arrhenius_activation_energy_eV_at_400_C": {"r²SCAN+rVV10": 4.72, "rev-vdW-DF2": 4.02, "optB88-vdW": 4.29}, "log10_rate_constant_per_second": {"r²SCAN+rVV10": [-25.7, -15.6, -9.2], "rev-vdW-DF2": [-19.0, -10.3, -4.8], "optB88-vdW": [-21.6, -12.3, -6.5], "spread": [6.7, 5.3, 4.4]}}, "log10_share_of_sites_taken_if_it_did_not_react": {"r²SCAN+rVV10": [0.0, 0.0, 0.0], "rev-vdW-DF2": [0.0, 0.0, 0.0], "optB88-vdW": [0.0, 0.0, 0.0], "spread": [0.0, 0.0, 0.0]}}, "reactions": [{"equation": "MoO₂Cl₂ → its products* (Mo–Cl parted)", "note": "No barrier was found on the path to its product. By r²SCAN+rVV10 at 250 °C its product mostly falls back, so its rate rests on the assumed further step, and would be higher if that is quicker.", "vibrations": "estimated", "log10_rate_of_first_reaching_its_product_per_site_per_second": {"r²SCAN+rVV10": [4.2, 4.2, 4.1], "rev-vdW-DF2": [4.2, 4.2, 4.1], "optB88-vdW": [4.2, 4.2, 4.1], "spread": [0.0, 0.0, 0.0]}, "log10_rate_per_site_per_second": {"r²SCAN+rVV10": [-6.0, -4.6, -3.8], "rev-vdW-DF2": [-4.2, -3.3, -2.7], "optB88-vdW": [-4.4, -3.4, -2.8], "spread": [1.8, 1.3, 1.1]}}]}, "notes_on_the_results": {"doubts": ["The single point of the layer alone lies 0.05 eV below the run that made its structure, so the two are probably in different electronic states.", "The single point of the layer alone lies 0.06 eV below the run that made its structure, so the two are probably in different electronic states."]}}, "run_times": ["annealing of the layer with the learned potential PET-MAD and D3(BJ), 2 runs (161 to 174 atoms): 329 to 536 s each on 16 vCPUs (AMD EPYC, Intel Xeon).", "search for the precursor's poses on the layer with the learned potential PET-MAD and D3(BJ), 2 runs (166 to 179 atoms): 614 to 871 s each on 16 vCPUs (AMD EPYC).", "search for the precursor's reaction in the layer with the learned potential PET-MAD and D3(BJ), 3 runs (166 to 179 atoms): 2,713 to 3,550 s each on 16 vCPUs (AMD EPYC, Intel Xeon).", "r²SCAN+rVV10 relaxation of a molecule in the DFT code, with the learned potential PET-MAD choosing the steps (5 atoms): 22 s on 8 vCPUs (AMD EPYC).", "r²SCAN+rVV10 single point of a molecule in the DFT code, with a search for lower electronic states (5 atoms): 33 s on 8 vCPUs (AMD EPYC).", "r²SCAN+rVV10 relaxation, with the learned potential PET-MAD choosing the steps, 13 runs (161 to 179 atoms): 254 to 5,542 s each on 16 vCPUs (AMD EPYC, Intel Xeon).", "anneals by molecular dynamics, and relaxations with a learned potential, and not DFT, 4 runs (166 to 179 atoms): 61 to 163 s each on one shared H100.", "r²SCAN+rVV10 single point, with a search for lower electronic states, 15 runs (161 to 179 atoms): 1,417 to 7,192 s each on 32 vCPUs (AMD EPYC, Intel Xeon).", "r²SCAN+rVV10 held relaxation, with the learned potential PET-MAD choosing the steps, 3 runs (166 to 179 atoms): 1,049 to 2,357 s each on 16 vCPUs (AMD EPYC, Intel Xeon).", "r²SCAN+rVV10 held relaxation, with the learned potential PET-MAD choosing the steps (179 atoms): 8,593 s on 32 vCPUs (Intel Xeon).", "r²SCAN+rVV10 relaxation, with the learned potential PET-MAD choosing the steps (179 atoms): 1,653 s on 32 vCPUs (AMD EPYC).", "r²SCAN+rVV10 search for a saddle in the DFT code, with the learned potential PET-MAD choosing the steps, 2 runs (179 atoms): 6,077 to 9,307 s each on 16 vCPUs (AMD EPYC, Intel Xeon).", "r²SCAN+rVV10 search for a saddle in the DFT code, with the learned potential PET-MAD choosing the steps (179 atoms): 11,353 s on 32 vCPUs (AMD EPYC).", "rev-vdW-DF2 single point, with a search for lower electronic states, 12 runs (161 to 179 atoms): 486 to 1,563 s each on 32 vCPUs (AMD EPYC, Intel Xeon).", "optB88-vdW single point, with a search for lower electronic states, 12 runs (161 to 179 atoms): 555 to 1,116 s each on 32 vCPUs (AMD EPYC, Intel Xeon).", "rev-vdW-DF2 single point of a molecule in the DFT code, with a search for lower electronic states (5 atoms): 16 s on 8 vCPUs (AMD EPYC).", "optB88-vdW single point of a molecule in the DFT code, with a search for lower electronic states (5 atoms): 15 s on 8 vCPUs (AMD EPYC)."]}